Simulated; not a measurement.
{"material": "amorphous SiO₂/largely crystalline HfO₂ with an oxide layer of 75% Y and 25% Ga", "family": "dipole layers between amorphous silica and largely crystalline hafnia", "design": {"dopant": "Ga", "codopant": "Y", "share": 75}, "added_cations_1e14_per_cm2": {"Ga": 1.81, "Y": 5.44}, "method": "Learned potentials made this structure. NEP89 quenched the two films, and PET-MAD relaxed them, and then, with every mass set to 25 u, melted the middle of the stack at 5000 K, held it at 3200 K for 4.5 ps, cooled it to 1400 K in 9 ps and then to 100 K, and relaxed it. r²SCAN at 500 eV (PAW, Γ point, dipole correction) then relaxed it for up to 12 steps, towards 0.12 eV/Å. Atoms tagged 0 stayed where the potentials put them, and those tagged 2 moved as one body. The undoped stacks' and crystalline oxides' values were calculated beforehand in the DFT code, with the same PAW files. A threshold shift is the vacuum step of a blank, which is the same stack with a layer of HfO₂, less this stack's.", "check_against_measurements": "This method missed its check: for six elements, differences between mean shifts were 0.32 V off, where 0.25 was allowed and predicting no change gives 0.44. That supports a large change's direction, and not its size. The other quantities are unchecked. No measured shift was compared for Ga. Measured with Y alone, in other stacks: −0.14 V for 0.1 nm of its oxide, and −0.22 V for 0.7 nm (Zheng et al., IEEE Transactions on Electron Devices, 2022).", "limits": "There is no silicon channel, gate metal or fixed charge, and the layer was put at the interface by hand. The potentials have no explicit long-range electrostatics. PET-MAD's energies favour large dipoles more than r²SCAN's do, so it probably exaggerates differences between layers. The slab's free faces can set its gap. The melt's height is fixed by an assumed volume for each oxide, which the added thickness mostly repeats.", "note": "This is one small glass. Its step scatters from glass to glass by 0.6 to 1.2 V, depending on the layer, so only the mean of many is a prediction. A state's shares are as the DFT code divides it among the atoms, and another division would give other shares.", "zero_of_the_shifts": "The blank only adds HfO₂ to HfO₂, which should shift nothing, yet its vacuum step lies 0.26 ± 0.05 V from that of the stack with no layer, for an unknown cause. So the zero of these shifts is unsure by about that much, and those from the blank were mostly more negative than the measured ones. This layer's mean shift is negative from the blank and positive from the stack with no layer, so the calculation doesn't show which way it moves a threshold.", "threshold_shift_of_all_cells_V": {"mean": -0.229, "standard_error": 0.067, "cells": 128, "mean_from_the_stack_with_no_layer": 0.036}, "r2SCAN": {"vacuum_step_hafnia_less_silica_eV": -1.165, "slab_gap_eV": 4.28, "highest_filled_state_shares": {"O": 0.94, "Si": 0.0, "Hf": 0.03, "Y": 0.02, "Ga": 0.01}, "lowest_empty_state_shares": {"O": 0.56, "Si": 0.04, "Hf": 0.33, "Y": 0.06, "Ga": 0.02}, "threshold_shift_V": -0.66, "largest_force_left_eV_per_angstrom": 0.092, "dopants": {"Ga": {"effective_coordination_number": 4.34, "oxygen_bond_angstrom": 1.879, "share_of_its_oxygens_on_Si": 0.0, "share_of_its_oxygens_on_Hf": 0.89}, "Y": {"effective_coordination_number": 4.75, "oxygen_bond_angstrom": 2.22, "share_of_its_oxygens_on_Si": 0.46, "share_of_its_oxygens_on_Hf": 0.54}}, "Si_O_Si_bridges": 42, "oxygens_on_one_Si": 12, "O_O_bonds": 0}, "structure_from_the_learned_potentials": {"cell_angstrom": [10.5, 10.5, 29.0], "elements": "O Si O O O O O O Si Si O O O Si O O O Si O O Si O O O Si Si O Si Si Si Si O O O O O O Si Si O Si O Si O O O O O Si Si O O O Si O O O Si O O Si O Si O O Si Si O O O O O Hf O O O Hf O O O O O O O O O Hf O Hf O O O O O O O Hf O O O O O Hf O Hf O O O Hf O Hf Hf Hf O O O Hf O Hf Hf O O O Hf Hf O Hf O Hf O O Hf O O O Hf O Hf Hf Hf O Hf O O O Y Y O O O O O O O O O O Y Y O Ga Y Y Ga", "tags": "11000011000111110101000110110001100010001001010111000100100101010110100021211122221122221212212211122111121222221212111121122122212211111212211111111111111111111111", "positions_angstrom": [[5.532, 6.57, 12.471], [0.845, 1.073, 9.443], [7.84, 9.416, 5.766], [8.157, 5.403, 7.555], [1.144, 0.239, 6.013], [3.814, 4.537, 5.753], [3.589, 9.312, 12.412], [7.193, 0.688, 9.569], [5.002, 1.686, 6.288], [2.759, 5.348, 6.716], [5.724, 2.92, 5.543], [4.956, 1.157, 12.421], [5.515, 9.645, 10.713], [4.981, 10.013, 12.208], [7.428, 8.227, 9.821], [7.066, 9.889, 15.955], [7.448, 3.324, 9.064], [8.606, 7.187, 10.368], [1.737, 1.59, 8.135], [8.46, 7.003, 11.956], [8.158, 5.497, 5.928], [0.932, 2.723, 5.815], [3.029, 6.828, 6.134], [8.924, 5.548, 9.851], [2.123, 5.556, 12.719], [9.995, 9.21, 8.818], [9.937, 8.219, 10.143], [4.152, 1.618, 16.3], [6.322, 9.556, 6.332], [4.019, 7.942, 6.75], [8.679, 4.283, 8.606], [5.309, 5.527, 10.079], [0.991, 6.686, 12.416], [1.177, 5.092, 6.615], [6.14, 9.698, 7.95], [0.122, 8.522, 5.77], [5.064, 2.898, 16.377], [4.744, 5.787, 8.612], [5.435, 4.437, 5.997], [9.903, 0.354, 8.868], [4.825, 5.442, 11.647], [5.652, 0.36, 5.672], [0.051, 3.935, 6.393], [5.08, 3.927, 12.318], [9.838, 3.474, 7.787], [5.336, 2.469, 10.227], [8.956, 8.503, 7.806], [1.521, 10.444, 10.349], [1.478, 2.606, 11.85], [6.404, 2.059, 9.119], [4.578, 7.365, 8.187], [5.369, 8.294, 5.918], [9.338, 4.465, 5.439], [6.222, 0.121, 14.739], [8.583, 6.984, 5.528], [2.973, 9.179, 6.66], [0.571, 2.345, 10.492], [1.333, 9.26, 6.617], [5.412, 1.902, 7.834], [2.613, 2.056, 15.88], [9.041, 8.372, 6.184], [6.066, 9.591, 13.446], [1.845, 1.586, 6.515], [2.774, 5.683, 14.151], [5.596, 4.886, 7.559], [4.593, 2.518, 11.625], [6.601, 9.632, 9.514], [3.397, 1.702, 6.106], [3.209, 5.642, 11.52], [3.217, 5.222, 8.299], [0.969, 8.95, 8.173], [6.674, 5.241, 5.298], [6.288, 7.757, 23.275], [1.126, 1.277, 18.34], [10.244, 6.018, 23.649], [9.132, 7.624, 17.855], [1.148, 0.499, 14.758], [8.912, 0.42, 17.875], [2.186, 9.514, 23.696], [4.991, 9.506, 23.645], [2.505, 4.259, 21.872], [10.285, 4.27, 21.685], [9.251, 5.913, 20.116], [0.762, 6.233, 18.634], [2.187, 6.009, 23.69], [7.76, 0.76, 21.884], [6.286, 0.757, 23.272], [7.432, 9.511, 23.702], [7.835, 3.401, 18.507], [10.291, 0.761, 21.688], [4.122, 5.284, 17.515], [10.237, 2.522, 23.639], [2.51, 0.759, 21.881], [2.027, 3.862, 18.788], [5.041, 7.751, 21.687], [7.763, 7.764, 21.891], [8.665, 0.962, 15.966], [6.736, 1.866, 19.167], [9.321, 2.58, 19.965], [5.034, 4.256, 21.679], [2.18, 2.513, 23.691], [4.077, 0.793, 17.757], [10.11, 0.619, 19.467], [8.956, 9.414, 20.029], [5.15, 0.861, 19.6], [10.293, 7.775, 21.696], [0.869, 9.362, 19.214], [7.757, 4.265, 21.879], [3.625, 6.008, 22.162], [7.428, 2.511, 23.69], [8.875, 6.014, 22.175], [1.037, 4.263, 23.269], [4.65, 7.943, 19.416], [5.04, 0.753, 21.684], [6.17, 4.509, 18.835], [4.99, 6.002, 23.641], [10.201, 7.717, 19.546], [9.914, 3.977, 17.966], [2.442, 9.914, 18.067], [4.151, 4.349, 19.272], [4.986, 2.509, 23.638], [0.83, 7.423, 16.202], [4.73, 0.543, 15.206], [1.043, 7.764, 23.279], [1.037, 0.763, 23.273], [3.801, 6.13, 20.082], [3.626, 9.51, 22.167], [7.433, 6.007, 23.7], [8.87, 2.514, 22.165], [9.842, 9.989, 15.241], [10.242, 9.522, 23.66], [3.621, 2.51, 22.161], [3.942, 2.469, 20.06], [2.092, 9.99, 16.15], [7.834, 2.636, 16.705], [0.291, 4.518, 19.663], [3.372, 8.126, 17.864], [6.283, 4.258, 23.267], [1.204, 2.993, 17.037], [8.879, 9.514, 22.179], [2.511, 7.762, 21.884], [9.882, 5.976, 16.817], [6.035, 9.537, 19.487], [5.832, 5.878, 15.45], [9.302, 6.825, 14.736], [6.968, 6.907, 13.92], [6.684, 3.738, 15.145], [7.921, 5.192, 16.968], [0.984, 9.25, 13.602], [7.816, 4.819, 13.672], [3.015, 2.633, 11.374], [3.598, 9.688, 19.977], [7.2, 1.409, 14.474], [1.146, 4.155, 12.437], [1.254, 1.577, 13.049], [6.122, 7.37, 18.172], [10.453, 1.945, 15.719], [7.549, 9.094, 18.07], [1.694, 8.774, 11.667], [1.001, 4.79, 16.16], [0.005, 8.274, 14.835], [2.723, 6.327, 16.219], [9.643, 5.436, 12.872], [6.056, 5.765, 17.301]]}, "structure_after_r2SCAN": {"cell_angstrom": [10.5, 10.5, 29.0], "elements": "O Si O O O O O O Si Si O O O Si O O O Si O O Si O O O Si Si O Si Si Si Si O O O O O O Si Si O Si O Si O O O O O Si Si O O O Si O O O Si O O Si O Si O O Si Si O O O O O Hf O O O Hf O O O O O O O O O Hf O Hf O O O O O O O Hf O O O O O Hf O Hf O O O Hf O Hf Hf Hf O O O Hf O Hf Hf O O O Hf Hf O Hf O Hf O O Hf O O O Hf O Hf Hf Hf O Hf O O O Y Y O O O O O O O O O O Y Y O Ga Y Y Ga", "tags": "11000011000111110101000110110001100010001001010111000100100101010110100021211122221122221212212211122111121222221212111121122122212211111212211111111111111111111111", "positions_angstrom": [[5.332, 6.542, 12.431], [0.799, 1.119, 9.411], [7.84, 9.416, 5.766], [8.157, 5.403, 7.555], [1.144, 0.239, 6.013], [3.814, 4.537, 5.753], [3.376, 9.106, 12.253], [7.131, 0.686, 9.623], [5.002, 1.686, 6.288], [2.759, 5.348, 6.716], [5.724, 2.92, 5.543], [4.55, 1.076, 12.232], [5.379, 9.594, 10.626], [4.695, 9.934, 12.058], [7.414, 8.244, 9.843], [6.541, 10.2, 15.84], [7.448, 3.324, 9.064], [8.586, 7.16, 10.38], [1.737, 1.59, 8.135], [8.4, 6.989, 11.959], [8.158, 5.497, 5.928], [0.932, 2.723, 5.815], [3.029, 6.828, 6.134], [8.904, 5.564, 9.815], [1.951, 5.614, 12.585], [9.995, 9.21, 8.818], [9.91, 8.231, 10.147], [3.586, 1.804, 16.021], [6.322, 9.556, 6.332], [4.019, 7.942, 6.75], [8.679, 4.283, 8.606], [5.266, 5.47, 10.079], [0.827, 6.758, 12.364], [1.177, 5.092, 6.615], [6.14, 9.698, 7.95], [0.122, 8.522, 5.77], [4.495, 3.085, 16.023], [4.744, 5.787, 8.612], [5.435, 4.437, 5.997], [9.903, 0.354, 8.868], [4.654, 5.42, 11.592], [5.652, 0.36, 5.672], [0.051, 3.935, 6.393], [4.873, 3.883, 12.321], [9.838, 3.474, 7.787], [5.308, 2.519, 10.223], [8.956, 8.503, 7.806], [1.486, 10.546, 10.357], [1.301, 2.742, 11.68], [6.386, 2.07, 9.133], [4.578, 7.365, 8.187], [5.369, 8.294, 5.918], [9.338, 4.465, 5.439], [5.7, 0.287, 14.568], [8.583, 6.984, 5.528], [2.973, 9.179, 6.66], [0.415, 2.443, 10.333], [1.333, 9.26, 6.617], [5.412, 1.902, 7.834], [2.052, 2.271, 15.61], [9.041, 8.372, 6.184], [5.714, 9.63, 13.372], [1.845, 1.586, 6.515], [2.599, 5.696, 14.025], [5.596, 4.886, 7.559], [4.382, 2.502, 11.504], [6.557, 9.623, 9.52], [3.397, 1.702, 6.106], [3.054, 5.621, 11.396], [3.217, 5.222, 8.299], [0.969, 8.95, 8.173], [6.674, 5.241, 5.298], [5.697, 8.094, 23.022], [0.568, 1.612, 18.084], [9.653, 6.355, 23.395], [8.655, 8.045, 17.609], [0.625, 0.789, 14.572], [8.364, 0.826, 17.632], [1.595, 9.851, 23.442], [4.4, 9.843, 23.392], [1.913, 4.596, 21.618], [9.694, 4.607, 21.432], [8.718, 6.237, 19.866], [0.217, 6.529, 18.425], [1.595, 6.346, 23.436], [7.169, 1.097, 21.631], [5.695, 1.094, 23.018], [6.841, 9.848, 23.448], [7.304, 3.687, 18.179], [9.7, 1.098, 21.435], [3.633, 5.575, 17.253], [9.645, 2.859, 23.386], [1.919, 1.096, 21.627], [1.49, 4.202, 18.486], [4.45, 8.088, 21.433], [7.172, 8.101, 21.637], [8.101, 1.323, 15.722], [6.149, 2.13, 18.787], [8.742, 2.917, 19.713], [4.443, 4.593, 21.426], [1.589, 2.85, 23.437], [3.498, 1.06, 17.507], [9.562, 0.96, 19.219], [8.393, 9.755, 19.783], [4.577, 1.18, 19.338], [9.702, 8.112, 21.442], [0.313, 9.705, 19.02], [7.166, 4.602, 21.625], [3.033, 6.345, 21.909], [6.836, 2.848, 23.437], [8.284, 6.351, 21.921], [0.446, 4.6, 23.015], [4.114, 8.248, 19.179], [4.448, 1.09, 21.43], [5.618, 4.745, 18.596], [4.398, 6.339, 23.387], [9.66, 8.052, 19.315], [9.446, 4.216, 17.711], [1.889, 10.178, 17.858], [3.604, 4.665, 19.024], [4.394, 2.846, 23.384], [0.419, 7.731, 16.1], [4.174, 0.666, 14.979], [0.451, 8.101, 23.025], [0.446, 1.1, 23.02], [3.235, 6.446, 19.828], [3.035, 9.847, 21.914], [6.841, 6.344, 23.446], [8.279, 2.851, 21.912], [9.274, 10.312, 15.005], [9.651, 9.859, 23.406], [3.03, 2.847, 21.907], [3.374, 2.789, 19.804], [1.51, 10.244, 15.951], [7.272, 3.064, 16.308], [-0.256, 4.804, 19.433], [2.851, 8.425, 17.623], [5.691, 4.595, 23.014], [0.664, 3.306, 16.765], [8.288, 9.851, 21.926], [1.92, 8.099, 21.63], [9.391, 6.29, 16.696], [5.457, 9.851, 19.288], [5.532, 6.048, 15.268], [8.889, 7.128, 14.712], [6.752, 7.091, 13.82], [5.956, 3.909, 14.629], [7.51, 5.612, 17.08], [0.534, 9.473, 13.486], [7.599, 4.953, 13.677], [2.838, 2.76, 11.179], [3.018, 9.997, 19.733], [6.616, 1.59, 14.202], [0.958, 4.249, 12.306], [1.031, 1.708, 12.854], [5.594, 7.674, 17.958], [9.907, 2.262, 15.442], [7.011, 9.442, 17.905], [1.384, 8.846, 11.66], [0.392, 5.08, 15.759], [-0.45, 8.632, 14.809], [2.27, 6.612, 15.977], [9.53, 5.519, 13.184], [5.625, 6.036, 17.115]]}, "run_times": ["melt and quench of 2 cells with the learned potential PET-MAD, 64 runs (164 atoms): 2,831 to 5,038 s each on 4 vCPUs (AMD EPYC, Intel Xeon).", "r²SCAN relaxation, 128 runs (164 atoms): 103 to 878 s each on 16 vCPUs (AMD EPYC, Intel Xeon).", "HSE06 single point, 4 runs (164 atoms): 434 to 702 s each on 16 vCPUs (AMD EPYC, Intel Xeon)."]}